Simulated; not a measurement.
{"formula": "Mn7SiO12", "space_group": "I4_1/acd", "property": "the elastic constants, and the bulk, shear and Young's moduli", "method": {"name": "small strains, starting from the crystal as relaxed in rev-vdW-DF2", "program": "VASP 6.6.1", "run_in": "rev-vdW-DF2", "as_run": ["VASP strained the relaxed crystal, in rev-vdW-DF2."], "in_general": "The cell is strained slightly along each independent direction, its atoms are relaxed, and the elastic constants are read from the stresses, in the ground state's own method and magnetic order. The moduli are Hill's means for a dense polycrystal at 0 K. They say how a perfect crystal gives at first, and nothing of when it yields or breaks. Our DFT code, VASP or ABINIT gives the forces and stresses, and our own scripts fit the constants to them. Outside our DFT code they also relax the atoms, and they correct VASP's stress for its cutoff."}, "notes": ["VASP strained the relaxed crystal, in rev-vdW-DF2."], "structure": {"origin_choice": 2, "cell": {"a": 9.465, "c": 18.621}, "sites": [["Mn", "8b", 0, 0.25, 0.125], ["Mn", "16c", 0, 0, 0], ["Mn", "16e", 0.036, 0, 0.25], ["Mn", "16f", 0.2308, 0.4808, 0.125], ["Si", "8a", 0, 0.25, 0.375], ["O", "32g", 0.0738, 0.1303, 0.9258], ["O", "32g", 0.0967, 0.1025, 0.6934], ["O", "32g", 0.1475, 0.0681, 0.0563]], "relaxed_in": "rev-vdW-DF2", "starting_structure": "a measured one from the Crystallography Open Database"}, "values": {"bulk_modulus_in_GPa": null, "shear_modulus_in_GPa": null, "Young's_modulus_in_GPa": null}, "notes_on_the_results": {"notes": ["Stiffness: no result. A strained cell's calculation didn't finish."]}, "run_times": {"this_calculation": ["The learned potential PET-OMat, finite-difference Hessian to precondition DFT's relaxation, 2 runs (80 atoms): 70 to 73 s each on 4 vCPUs (AMD EPYC).", "VASP, rev-vdW-DF2 relaxation in a fixed cell for the elastic constants, unfinished (80 atoms, 5×5×5 k-mesh, spin-polarised): 5.0 h on 32 vCPUs (AMD EPYC).", "Together these used 160 vCPU-hours."]}}